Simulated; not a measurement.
{"formula": "K4Na2Si6O15", "space_group": "C2/c", "property": "surface energy and band edges", "of": {"face": "(1 0 -1)", "termination": "Na, with O at 0.20 Å beneath it as cut"}, "method": {"name": "r²SCAN on a slab, with HSE06 for the band edges that are marked so", "program": "dft", "known_error": "In our tests on ten faces, ionisation energies were on average 0.4 eV off in HSE06 and 0.8 in r²SCAN, and up to 1.1 and 1.7 too low (MgO), and seven faces' affinities 0.3 and 0.4 eV off on average, and up to 0.9 and 1.2; the surface energy is untested."}, "notes": ["The cut breaks 12.3 K–O (2.61 to 2.64 Å) and 9.2 Na–O (2.34 to 2.70 Å) bonds per nm², for the two new faces together.", "The slab is bare and stoichiometric. A learned potential (PET-OMat) chose its cut and starting positions, from which r²SCAN relaxed it, with its middle held. A reconstruction may have been missed.", "The remaining notes are on the crystal's structure and ground state.", "The gap in r²SCAN is typically 20 to 30% too narrow, by our tests."], "caution": "Some of these results are doubtful; see the notes after them.", "values": {"surface_energy_J_per_m2": 0.65, "ionisation_energy_eV": 4.29, "electron_affinity_eV": -0.61, "ionisation_energy_hse06_eV": 5.1, "electron_affinity_hse06_eV": -0.89, "tensile_surface_stress_averaged_over_directions_N_per_m": 0.9, "outer_atoms_move_out_from_slab_middle_A": {"Na": -1.06}}, "structure": {"cell": {"a": 19.759, "b": 7.329, "c": 12.685, "beta": 117.91}, "sites": [["K", "8f", 0.0634, 0.1257, 0.1686], ["K", "8f", 0.2479, 0.3167, 0.1634], ["Na", "8f", 0.0813, 0.4121, 0.5904], ["Si", "8f", 0.0665, 0.2463, 0.887], ["Si", "8f", 0.1507, 0.1076, 0.5007], ["Si", "8f", 0.1746, 0.4531, 0.3856], ["O", "4e", 0, 0.7249, 0.25], ["O", "8f", 0.0422, 0.3157, 0.9815], ["O", "8f", 0.0867, 0.0254, 0.8961], ["O", "8f", 0.1321, 0.3089, 0.435], ["O", "8f", 0.1441, 0.1144, 0.6194], ["O", "8f", 0.1457, 0.3434, 0.9021], ["O", "8f", 0.1596, 0.4164, 0.2545], ["O", "8f", 0.234, 0.04, 0.5144]], "relaxed_in": "r²SCAN", "starting_structure": "a measured one from the Crystallography Open Database", "slab": {"atoms": 162, "thickness_A": 18.7, "surface_cell": {"a": 7.33, "b": 17.8, "gamma": 90.0}}}, "ground_state": {"method": "r²SCAN", "program": "dft", "energy_above_hull_meV_per_atom": 4, "magnetic_order": "none"}, "notes_on_the_results": {"notes": ["Relaxing moves K atoms by up to 2.8 Å, so the values are of a face that has rearranged, and may no longer end as it was cut.", "The slab's lowest empty level lies 0.9 eV below the crystal's conduction band. It isn't counted as a state of the face, since it is bound by under 0.7 eV, if at all, and so probably spreads into the vacuum.", "The surface stress isn't converged with thickness: a thinner slab gives 1.1 N/m.", "Another cut of this face gives 0.64 J/m²."]}, "run_times": {"this_property": ["The learned potential PET-OMat, first guess at the structure, which DFT may not use (54 atoms): 23 s on 4 vCPUs (AMD EPYC).", "The learned potential PET-OMat, screening and relaxations of candidate slabs, 4 runs: from 4.5 min (at most 128 atoms, 1 face) to 25 min (at most 128 atoms, 8 faces) on 16 vCPUs (AMD EPYC), summing to 55 min.", "r²SCAN relaxation in a fixed cell, 5 runs (cell with vacuum): from 95 s (108 atoms, 3 k-points, 10 steps) to 5.4 min (162 atoms, 3 k-points, 12 steps) on 16 vCPUs (Intel Xeon), summing to 17 min.", "r²SCAN relaxation in a fixed cell, 2 runs (108 atoms, cell with vacuum): 5 s (3 k-points, 6 steps) and 6 s (6 k-points, 7 steps) on one H100 GPU.", "r²SCAN single point, 2 runs: 56 s (54 atoms, 18 k-points) and 4.1 min (108 atoms, 6 k-points, cell with vacuum) on 4 vCPUs (Intel Xeon).", "r²SCAN single point, 11 runs: from 14 s (54 atoms, 18 k-points) to 1.8 min (162 atoms, 6 k-points, cell with vacuum) on 16 vCPUs (Intel Xeon), summing to 10 min.", "r²SCAN single point with band energies, 4 runs: from 12 s (54 atoms, 12 k-points, bands at 1 k-point) to 4.1 min (162 atoms, 6 k-points, bands at 14 k-points, cell with vacuum) on 16 vCPUs (Intel Xeon), summing to 9.8 min.", "HSE06 single point with band energies (54 atoms, 12 k-points, bands at 2 k-points): 40 s on 32 vCPUs (Intel Xeon).", "HSE06 single point, 3 runs (108 atoms, 2 k-points, cell with vacuum): 98 s to 3.2 min each on 16 vCPUs (Intel Xeon), summing to 7.0 min.", "Together these used 27 vCPU-hours and 11 s of an H100.", "These runs were for 4 cuts of its faces together."]}}